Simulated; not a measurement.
{"formula": "ScGe3", "space_group": "Cmcm", "property": "orbital make-up of the electronic states", "method": {"name": "r²SCAN, with Löwdin's projections of the states", "program": "our DFT code", "known_error": "In our tests on 61 crystals, our DFT code and VASP agreed within 0.05 eV on a centre and 1 point on a share nine times in ten, but another choice of orbitals often changes a share by 10 to 60% of itself, and typically moves a centre by 0.1 eV, or by 0.3 for an early metal's d and 0.7 for a metal's p."}, "notes": ["Our DFT code projects the states on free atoms' orbitals, made orthogonal by Löwdin's method, and our own script averages over energy, so counts and shares are approximate.", "A shell's centre is the mean energy of the middle 80% of its filled states, over all its element's atoms, and its marks are the means around their 10% and 90% points. Its count includes its share of the bonds, so a formally empty shell has one too.", "Energies are from the Fermi level, and states are counted down to −17 eV. A shell may have gaps between its marks, so its centre is a mean and needn't be a level. Weight in a distant band can pull a mark far out, and the centre too.", "Densities of states are of both spins, and are converged to about 5%, except beside narrow peaks and in dips. Those at the Fermi level are averaged over about 0.1 eV, so beside a steep edge they take in its tail.", "The rest of the states lies in shells that aren't named, such as most elements' outer s, or in no orbital, as between the atoms. Most metals' empty p shells aren't projected on, so their neighbours' counts and shares take in part of that weight.", "The d shell of Sc is wide enough to take in part of the neighbours' states, so its weight in the filled states and at the Fermi level can be too high."], "values": {"filled_shells": {"Sc 3d": {"electrons_per_atom": 2.0, "centre_eV": -2.16, "lower_mark_eV": -7.1, "upper_mark_eV": -0.4}, "Ge 4s": {"electrons_per_atom": 1.4, "centre_eV": -8.41, "lower_mark_eV": -11.6, "upper_mark_eV": -3.5}, "Ge 4p": {"electrons_per_atom": 2.7, "centre_eV": -3.38, "lower_mark_eV": -8.9, "upper_mark_eV": -0.9}}, "states_at_the_fermi_level_per_eV_per_atom": 0.31, "mean_states_per_eV_per_atom_in_ranges_from_the_fermi_level": {"−1.5 to 0 eV": 0.45, "−0.3 to 0 eV": 0.32, "0 to 0.3 eV": 0.29, "0 to 1.5 eV": 0.31}, "shares_at_the_fermi_level_percent": {"Ge 4p": 55, "Sc 3d": 37, "Ge 4s": 6, "the rest": 3}, "states_at_the_fermi_level_per_eV_per_atom_of_its_element": {"Sc 3d": 0.46, "Ge 4s": 0.024, "Ge 4p": 0.23}}, "structure": {"cell": {"a": 3.878, "b": 19.889, "c": 3.831}, "sites": [["Sc", "4c", 0, 0.0812, 0.25], ["Ge", "4c", 0, 0.4585, 0.25], ["Ge", "4c", 0, 0.6865, 0.25], ["Ge", "4c", 0, 0.812, 0.25]], "relaxed_in": "r²SCAN", "starting_structure": "a calculated one from the Alexandria database"}, "ground_state": {"method": "r²SCAN", "program": "our DFT code", "energy_above_hull_meV_per_atom": 63, "magnetic_order": "none"}, "notes_on_the_results": {"notes": ["Within 1.5 eV of the Fermi level the density of states, per eV and atom and averaged over about 0.1 eV, is highest (0.61) at the lower end of that range. Within 1.5 eV of the Fermi level it is lowest (0.19) at +0.80 eV."]}, "run_times": {"this_property": ["Our DFT code, r²SCAN single point with density of states (8 atoms, 9×9×9 k-mesh, 17×17×17 k-mesh for the density of states): 31 s on 16 vCPUs (AMD EPYC)."]}}